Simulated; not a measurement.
{"material": "amorphous Si₅₉N₃₆B₅ at 2.596 g/cm³", "nominal_atomic_percent": {"B": 5.0, "N": 36.0, "Si": 59.0}, "how_its_cells_were_made": "Learned potentials (NEPs) cooled 6 melts of about 100 atoms (starting temperature 3300 to 3900 K) at 7.2 to 34 K/ps, at the stated density. Of several coolings of each, the amorphous one of lowest energy was annealed by the learned potential PET-MAD. The amorphous ones were 5 from NEP89 and 1 from the NEP fitted to PBEsol. VASP, in r²SCAN+rVV10 without spin, then relaxed each glass's atoms at 0 K. Springs hindered gas molecules from forming while it was hot. The density is an input. So fast a quench leaves far more dangling bonds than a real film has, and the composition may really crystallise or unmix.", "cell": "Number 2 of 6. One cell's values scatter about the glass's.", "atoms_in_the_cell": {"B": 5, "N": 37, "Si": 60}, "structure": {"method": "A learned potential's quench, last relaxed in r²SCAN+rVV10 by our DFT code.", "cubic_cell_side_angstrom": 11.303, "positions_angstrom": {"B": [[4.35, 8.29, 7.82], [3.79, 5.22, 11.09], [1.15, 7.24, 2.35], [2.53, 9.29, 0.76], [2.24, 7.74, 9.11]], "N": [[5.8, 8.08, 7.75], [8.16, 7.2, 9.01], [5.21, 5.75, 5.95], [3.89, 8.96, 0.53], [3.73, 4.5, 1.09], [1.49, 6.85, 9.95], [6.85, 5.13, 1.36], [1.2, 8.01, 5.55], [10.19, 7.95, 7.13], [7.68, 6.77, 3.4], [3.63, 8.66, 6.59], [4.67, 6.35, 11.3], [0.95, 4.67, 0.43], [9.79, 5.48, 2.2], [10.12, 6.64, 4.75], [9.79, 5.56, 10.82], [10.91, 3.8, 3.98], [5.06, 10.72, 5.53], [5.75, 8.12, 4.9], [7.75, 10.46, 1.09], [1.38, 8.83, 8.34], [1.06, 6.2, 3.34], [6.23, 8.64, 10.51], [3.72, 9.2, 3.47], [10.44, 8.14, 10.07], [10.54, 9.59, 4.55], [7.8, 6.98, 6.21], [10.09, 10.36, 8.59], [8.29, 7.5, 0.67], [6.09, 8.68, 2.1], [0.18, 4.26, 9.16], [3.1, 4.8, 9.89], [8.57, 4.5, 5.23], [0.33, 7.2, 1.15], [1.55, 9.37, 11.0], [4.96, 6.28, 3.04], [3.68, 7.96, 9.1]], "Si": [[6.13, 7.51, 3.37], [8.45, 6.2, 4.83], [4.63, 7.93, 10.64], [10.88, 5.62, 0.88], [8.35, 10.6, 8.87], [10.84, 0.74, 2.4], [1.86, 0.88, 4.17], [6.07, 2.06, 6.37], [4.14, 5.77, 4.5], [7.84, 0.28, 11.0], [4.61, 9.64, 1.99], [6.13, 7.18, 6.29], [9.17, 4.5, 6.94], [1.96, 9.13, 6.63], [1.93, 6.5, 4.91], [7.96, 1.2, 7.49], [0.54, 10.31, 3.53], [3.39, 3.57, 4.78], [4.19, 0.72, 1.27], [4.0, 3.75, 8.82], [8.2, 6.18, 1.86], [4.04, 0.03, 9.11], [9.1, 7.11, 10.46], [4.4, 0.41, 6.84], [10.77, 8.8, 8.5], [2.28, 1.65, 0.06], [2.62, 1.88, 9.01], [8.26, 2.2, 2.42], [10.77, 8.1, 5.46], [9.46, 10.94, 4.17], [5.09, 5.55, 1.51], [3.97, 1.64, 3.43], [0.12, 3.81, 7.44], [1.94, 4.67, 6.32], [0.28, 1.5, 7.23], [9.23, 2.23, 0.28], [11.25, 0.27, 9.15], [7.0, 8.53, 8.95], [1.42, 5.11, 10.07], [4.79, 4.13, 6.58], [7.11, 3.52, 0.75], [9.62, 1.27, 5.83], [10.81, 5.5, 3.65], [11.29, 0.96, 0.1], [9.32, 3.14, 4.41], [9.91, 4.04, 9.95], [2.07, 0.28, 6.38], [0.75, 2.71, 3.19], [4.46, 9.2, 5.08], [2.14, 3.65, 1.29], [0.58, 7.95, 10.96], [2.13, 8.98, 2.7], [1.89, 10.29, 9.52], [7.61, 11.22, 2.74], [5.81, 0.61, 4.44], [8.1, 3.28, 8.59], [6.06, 3.17, 9.94], [8.93, 6.78, 7.49], [7.16, 8.84, 0.74], [5.61, 0.96, 10.65]]}}, "density": {"method": "It's an input.", "g_per_cm3": 2.6}, "pressure": {"method": "The static pressure at that density, in r²SCAN+rVV10 by our DFT code.", "known_error": "It was within 1.5 GPa of VASP's in 19 films. It depends on the quench, and isn't a prediction of a deposited film's stress.", "gpa": -2.0}, "thermal_conductivity": {"method": "Calculated by the harmonic theory of Allen and Feldman, in r²SCAN+rVV10 without spin, by our plane-wave PAW DFT code. That relaxed the cell's atoms again at its volume, to 0.003 eV/Å, and found its force constants by perturbation theory, at 500 eV and the k-point (¼, ¼, ¼). They were interpolated to 4×4×4 wavevectors. The long-ranged forces of the Born charges are left out in this cell, where the filled and empty levels at that k-point, which may be a defect's, lie within 0.5 eV, and the levels there are smeared by 0.05 eV. A mode's diffusivity sums its couplings to the others by the heat flux, and we gave that sum's delta function a Gaussian's standard deviation of 1.4 meV, which is four spacings of the lower half of the modes. The modes have Bose–Einstein statistics, and the structure is frozen at every temperature. Anharmonicity, the long free paths of sound waves, any electrons' heat and a film's interfaces are left out.", "known_error": "It failed its check, and can read far too low. For 17 films of silicon nitride, silicon and carbon at room temperature, it gave a median 0.7 of the measured value, and 0.4 to 1.0 for eight in ten. It told them apart no better than one constant does. Hydrogenated silicon came out at a third of the measured value, and a bulk diamond-like carbon at under a tenth. Three carbon films read 0.8 to 1.5 at room temperature, and 0.4 to 0.9 at 100 K.", "cautions": ["Some of these results are doubtful; see the notes after them."], "at_300_k_w_per_m_k": 0.971, "along_x_y_and_z_at_300_k_w_per_m_k": [0.993, 0.758, 1.16], "by_temperature_w_per_m_k": {"100 K": 0.452, "150 K": 0.667, "200 K": 0.811, "250 K": 0.906, "300 K": 0.971, "400 K": 1.05, "500 K": 1.09, "600 K": 1.12}, "notes_on_the_results": {"cautions": ["In this cell, halving or doubling the Gaussian changes the value at 100 K by 16%."]}}, "run_times": ["r²SCAN+rVV10 relaxation, perturbation theory and Allen–Feldman sums in our DFT code (102 atoms): 568 s on 16 vCPUs (AMD EPYC)."]}